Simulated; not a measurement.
{"defect": "interstitial O", "place": "0.2 Å into the amorphous SiO₂ from interface 3, the second interface of SiO₂ with ZrO₂", "stack": "ZrO₂/SiO₂ on Si(001)", "series": ["interstitial O in a stack of ZrO₂/SiO₂ on Si(001), by its depth at interface 3, the second interface of SiO₂ with ZrO₂"], "model": "The clean cell has 289 atoms and is 10.9 × 10.9 Å in the plane. It repeats 16 Å of Si, 6 Å of amorphous SiO₂, 10 Å of amorphous ZrO₂ and 6 Å of amorphous SiO₂, with no vacuum. The cell is a periodic stack of 16 Å of Si(001), at its own r²SCAN lattice in the plane, and 10 Å of amorphous ZrO₂, of about 5.5 g/cm³, with 6 Å of amorphous SiO₂ between them on each side. The channel's two faces have 24 Si–O and 4 Si–H bonds, and 2 Si–Si between their own atoms. The film has just enough oxygen to close every shell. The learned potentials NEP89 and PET-MAD melted the film and cooled it over about 160 ps, with restraints that kept the faces' chosen bonds, the layers and a small dipole, and kept it from crystallising. It was chosen from several such quenches for a clean gap and a weak field in the channel, in r²SCAN, as HfO₂/SiO₂ on Si(001), whose elements were then changed. r²SCAN made and undid 12 defects in it, to let it settle, and relaxed its atoms and its period. A real interface has many local structures, and this is only one model.", "method": "Plane-wave PAW DFT in our DFT code, with waves that fade out about a cutoff of 510 eV and end at 561, the one k-point (¼, ¼, ¼) and 0.01 eV of Gaussian smearing. The meta-GGA r²SCAN and the screened hybrid HSE06 each relaxed all the atoms, at a fixed lattice. The learned potential PET-MAD, which knows no charge, relaxed 106 starts near this site and proposed 32 forms. Rough neutral single points, and then the relaxed states' orbitals, suggested which charges could be stable with the Fermi level between about -1.6 and 2.7 eV on HSE06's scale below. No charge past ±4 was tried, nor past ±2 in a cell that differs from the clean one only by an O atom or an added H. r²SCAN relaxed the likeliest forms, and some that were built by rule, with the charge 0, −1 or −2. In each charge that it held, it also relaxed any new form among the lowest two that another learned potential found from those forms and 32 or more distortions. That search had two rounds, whose starts and forms are counted together, repeats included. The second had more and other distortions, and handed up to twice as many forms to r²SCAN. HSE06 relaxed the lowest of them and further starts, with the charge 0, −1 or −2. Each charge's lowest state was then solved again, in every functional, with a free spin and a search for lower electronic states. A charge counts only if it stays at the defect. Its periodic images are removed by this study's own solution of Komsa and Pasquarello's model, with a Gaussian charge and a fitted dipole between layers of calculated permittivity, lined up at the far atoms. As a check, HSE06 relaxed each state again in a cell of twice the area, without that search. A layer's band edges are calculated apart, in the same functional on a k-mesh, and lined up by the potential at its inner atoms. They are the bulk material's, and lack a thin layer's confinement, though a monolayer's are those of the lone sheet. A crystal's have r²SCAN's shift from spin–orbit coupling, which nothing else has, and a glass's lie in the tails of its bands. No energy has vibrations or temperature.", "known_errors": "Against 10 measured levels of dangling bonds at Si and SiC under SiO₂, HSE06 was 0.58 eV off on average (28% of the gap). That failed our check, as it did no better between like cases than predicting no change. On Si its +1/0 levels were on average 0.31 eV too low (28%), and its 0/−1 levels 0.13 eV too high (12%). On SiC those of a C adatom over a second-layer C, which may not be the measured centre, were 2.01 eV too high (62%). Against 46 measured levels of main-group defects in bulk crystals, placed in the middle of such stacks' channels, HSE06 gave a value for 43, and was 0.13 eV off on average (7% of the gap). That missed our marks, but beat predicting no change between like cases. Against 24 measured levels of transition metals placed likewise, HSE06 was 0.18 eV off on average (13% of the gap). That passed our check. Against 9 measured levels in insulators, which are less surely assigned, HSE06 gave a value for 7, and was 0.54 eV off on average (8% of the insulator's calculated gap), mostly too low. That missed our marks, but beat predicting no change between like cases. Against 36 measured valence offsets at insulators, HSE06 was 0.73 eV off on average (36% of their size), mostly too low. That missed our marks, but beat predicting no change between like cases. HSE06's isotropic hyperfine couplings were a median of 22% from 9 measured ones. That missed our marks, but beat predicting no change between like cases. This stack's HSE06 barrier for holes from Si into amorphous SiO₂, as a mean over its interfaces, is 0.61 eV (14%) under the median of 4 laboratories' measurements. This stack's HSE06 barrier for electrons from the valence edge of Si into amorphous SiO₂, as a mean over its interfaces, is 0.63 eV (15%) under the median of 2 laboratories' measurements. A 4×4 k-mesh moved r²SCAN's formation energies of seven defects by up to 0.03 eV (about 1%) in a stack on Si that is 12 Å wide, and a Si vacancy's by 0.18 eV (about 5%) in one of 11 Å. The search for forms had one round unless the method says two, and it can miss a lower one, above all in a glass. After one round, a harder search put some charge over 0.1 eV lower in r²SCAN in 18 of 70 random defects, by 0.55 eV on average (19% of those formation energies) and up to 1.3. After two, a third round did so in 8 of 50 others, by 0.47 eV on average (23% of those formation energies) and up to 1.0. A state with fewer than two unpaired electrons had our DFT code's light search for lower electronic states, and its standard one lowered none of 180 such states. In 139 defects, VASP's r²SCAN levels on the same structures differed by 0.02 eV on average (0.8% of the first layer's HSE06 gap).", "notes": ["In HSE06's charge −1 and −2 the added atom has displaced one of the stack's own, which leaves O145 as the interstitial. ", "A cell of twice the area moves HSE06's energy of charge −1 by -0.16 eV, so the values aren't converged to better than that.", "In a cell of twice the area, charge −1 and −2 relaxed to other bonds, which is part of its change there.", "The defect may have further levels in its own layer's wider gap, since a charge whose orbital lies in the bands of Si can't be kept on it here.", "In charge −1 it lies 1.9 Å into the amorphous SiO₂ from interface 3, the second interface of SiO₂ with ZrO₂.", "In charge −2 it lies 2.5 Å into the amorphous SiO₂ from interface 3, the second interface of SiO₂ with ZrO₂.", "At a level outside the gap of Si, one of the two charges would in time give its carrier to those bands. It stays at the defect here, since this thin cell's gap is wider or its own atoms hold it."], "conventions": "Edges, levels and orbitals count from each functional's own valence edge of Si, where that layer comes nearest to the defect. A formation energy has the Fermi level there, and exchanges atoms with O₂ molecules. Atoms keep their numbers in the clean stack. The near atoms' places count from the defect's centre, with z across the layers. Each is at its periodic image nearest that, so a bond may cross the cell's edge. An IAO charge is an atom's charge in our DFT code's intrinsic atomic orbitals. A distortion includes any shift of whole layers against each other, which so small a cell can exaggerate.", "band_edges_eV": {"HSE06": {"Si": {"valence": 0.0, "conduction": 1.13}, "amorphous ZrO₂": {"valence": -3.3, "conduction": 1.77}, "amorphous SiO₂": {"valence": -3.85, "conduction": 3.63}}, "HISS": {"Si": {"valence": 0.0, "conduction": 1.41}, "amorphous ZrO₂": {"valence": -3.71, "conduction": 2.15}, "amorphous SiO₂": {"valence": -4.37, "conduction": 4.18}}, "TASK": {"Si": {"valence": 0.0, "conduction": 1.0}, "amorphous ZrO₂": {"valence": -3.06, "conduction": 1.61}, "amorphous SiO₂": {"valence": -3.61, "conduction": 4.88}}, "r²SCAN": {"Si": {"valence": 0.0, "conduction": 0.76}, "amorphous ZrO₂": {"valence": -2.84, "conduction": 1.16}, "amorphous SiO₂": {"valence": -3.26, "conduction": 3.1}}, "G₀W₀ from HSE06, in the bulk crystal, on HSE06's scale, with no like correction to the defect's levels": {"known_error": "G₀W₀'s edges aren't shown to be better than the hybrids'. It has no vertex terms or vibrations, its gap of Si is 1.41 eV, or 26% over the 1.12 measured at room temperature, and a start from r²SCAN made seven crystals' gaps 6 to 15% narrower.", "Si": {"valence": -0.55, "conduction": 0.86}}}, "lowest held charges as the Fermi level rises through the gap of Si": {"HSE06": ["−2"], "HISS": ["−2"], "TASK": ["−2"], "r²SCAN": ["−2"]}, "charge_transition_levels": [{"charges": "0/−1", "eV": {"HSE06": -0.26, "HISS": 0.03, "TASK": -1.11, "r²SCAN": -0.78}, "against Si": {"under the valence edge": ["HSE06", "TASK", "r²SCAN"], "in the gap": ["HISS"]}, "in_HSE06": {"both_charges_can_be_the_lowest": false, "mass_weighted_distortion_angstrom_root_u": 6.9, "note": "The two charges differ in their bonds, so the distortion and any relaxation energy include that rebonding, which may have a barrier.", "from the edges of Si, eV": {"over_valence": -0.26, "under_conduction": 1.38}, "from the edges of amorphous ZrO₂, eV": {"over_valence": 3.04, "under_conduction": 2.02}, "from the edges of amorphous SiO₂, eV": {"over_valence": 3.59, "under_conduction": 3.88}, "eV in a cell of twice the area": -0.33}}, {"charges": "0/−2", "eV": {"HSE06": -0.8, "HISS": -0.65, "TASK": -1.25, "r²SCAN": -1.14}, "against Si": {"under the valence edge": ["HSE06", "HISS", "TASK", "r²SCAN"]}, "in_HSE06": {"both_charges_can_be_the_lowest": true, "mass_weighted_distortion_angstrom_root_u": 16.5, "note": "The two charges differ in their bonds, so the distortion and any relaxation energy include that rebonding, which may have a barrier.", "from the edges of Si, eV": {"over_valence": -0.8, "under_conduction": 1.93}, "from the edges of amorphous ZrO₂, eV": {"over_valence": 2.49, "under_conduction": 2.57}, "from the edges of amorphous SiO₂, eV": {"over_valence": 3.04, "under_conduction": 4.43}, "eV in a cell of twice the area": -0.72}}, {"charges": "−1/−2", "eV": {"HSE06": -1.35, "HISS": -1.33, "TASK": -1.4, "r²SCAN": -1.5}, "against Si": {"under the valence edge": ["HSE06", "HISS", "TASK", "r²SCAN"]}, "in_HSE06": {"both_charges_can_be_the_lowest": false, "mass_weighted_distortion_angstrom_root_u": 14.4, "note": "The two charges differ in their bonds, so the distortion and any relaxation energy include that rebonding, which may have a barrier.", "from the edges of Si, eV": {"over_valence": -1.35, "under_conduction": 2.48}, "from the edges of amorphous ZrO₂, eV": {"over_valence": 1.95, "under_conduction": 3.12}, "from the edges of amorphous SiO₂, eV": {"over_valence": 2.49, "under_conduction": 4.98}, "eV in a cell of twice the area": -1.1}}], "U = E(q+1) + E(q−1) − 2E(q), in eV, by q": {"−1": {"HSE06": -1.1, "HISS": -1.36, "TASK": -0.3, "r²SCAN": -0.72}}, "charge_states": [{"charge": "0", "formation_energy_eV": {"HSE06": 0.95, "HISS": 0.92, "r²SCAN": 0.86}, "in_HSE06": {"net_spin_moment_mu_B": 0, "atoms": [{"atom": "O290", "bonds_angstrom": {"O145": 1.446, "Zr266": 2.113, "Zr278": 2.221}, "bond_angles_degrees": [83.0, 96.9, 115.2], "iao_charge": -0.41}, {"atom": "O145", "bonds_angstrom": {"O290": 1.446, "Si198": 1.678}, "bond_angles_degrees": [100.1], "iao_charge": -0.46, "iao_charge_in_the_clean_stack": -0.88}, {"atom": "Zr278", "bonds_angstrom": {"O157": 1.971, "O184": 2.066, "O226": 2.13, "O235": 2.136, "O191": 2.198, "O186": 2.216, "O290": 2.221}, "iao_charge": 1.63, "iao_charge_in_the_clean_stack": 1.66}], "new_bonds_angstrom": {"O145–O290": 1.45, "Zr266–O290": 2.11, "Zr278–O290": 2.22}, "broken_bonds_angstrom": {"O145–Zr278": 3.12}, "largest_move_of_a_host_atom_angstrom": {"within 5 Å": 0.81, "beyond": 0.28}, "included_correction_for_periodic_images_eV": 0.0, "near_atoms_angstrom": {"O290": [0.0, 0.0, 0.0], "O145": [0.65, -0.01, 1.29], "Zr266": [-0.43, 2.0, 0.52], "Zr278": [-2.1, -0.72, -0.01], "Si198": [2.25, 0.08, 0.82], "O184": [-2.16, 1.34, -0.18], "O192": [2.13, 1.65, 0.32], "O226": [-1.64, -0.83, -2.09], "O235": [-1.06, -2.56, -0.34], "O280": [2.67, -0.98, -0.27], "O157": [-2.01, -0.63, 1.95], "O219": [-0.02, 2.57, -1.55], "O155": [-1.05, 1.77, 2.38], "O209": [0.95, -2.69, 1.41], "Si181": [0.29, -3.33, 0.07], "Si203": [-1.95, 0.57, 3.02], "O288": [0.72, 0.48, -3.62], "O186": [-4.21, -0.08, 0.17], "O191": [-3.5, -2.22, -0.81]}}, "change of HSE06's formation energy in a cell of twice the area, eV": -0.09, "higher_forms_without_the_electronic_search": {"HSE06": [{"eV_higher": 0.31, "net_spin_moment_mu_B": 0, "new_bonds_angstrom": {"Zr136–O290": 2.06, "O226–O290": 1.45, "Zr278–O290": 2.32}}], "r²SCAN": [{"eV_higher": 0.19, "net_spin_moment_mu_B": 0, "new_bonds_angstrom": {"Zr136–O290": 2.07, "O226–O290": 1.48, "Zr278–O290": 2.34}}, {"eV_higher": 0.47, "net_spin_moment_mu_B": 0, "new_bonds_angstrom": {"O145–O223": 1.47, "Si198–O290": 1.63, "Zr266–O290": 2.14, "Zr278–O290": 2.21}, "broken_bonds_angstrom": {"O145–Zr266": 3.72, "O145–Zr278": 4.55, "Si198–O223": 2.35}}, {"eV_higher": 0.74, "net_spin_moment_mu_B": 0, "new_bonds_angstrom": {"O159–O290": 1.47, "Si181–O290": 1.7, "Zr250–O290": 2.22}, "broken_bonds_angstrom": {"O159–Si181": 2.69}}, {"eV_higher": 1.24, "net_spin_moment_mu_B": 0, "new_bonds_angstrom": {"Si198–O290": 1.88, "Zr250–O290": 2.33, "O280–O290": 1.52}}, {"eV_higher": 1.55, "net_spin_moment_mu_B": 0, "new_bonds_angstrom": {"Si181–O290": 1.69, "Zr202–O290": 2.33, "O235–O290": 1.48, "Zr278–O290": 2.22}, "broken_bonds_angstrom": {"Si181–O235": 2.41, "Zr202–O235": 3.16}}, {"eV_higher": 2.03, "net_spin_moment_mu_B": 0, "new_bonds_angstrom": {"Si181–O290": 1.82, "O235–O290": 1.52, "Zr278–O290": 2.25}}]}}, {"charge": "−1", "formation_energy_eV": {"HSE06": 0.7, "HISS": 0.96, "r²SCAN": 0.08}, "in_HSE06": {"net_spin_moment_mu_B": 1, "atoms": [{"atom": "O290", "bonds_angstrom": {"Zr266": 2.011, "Zr278": 2.108}, "bond_angles_degrees": [98.7], "iao_charge": -0.56}, {"atom": "O145", "bonds_angstrom": {"Si198": 1.62, "Zr266": 2.249}, "bond_angles_degrees": [104.1], "iao_charge": -0.71, "iao_charge_in_the_clean_stack": -0.88}, {"atom": "Zr136", "bonds_angstrom": {"O226": 1.966, "O124": 2.009, "O167": 2.031, "O288": 2.086, "O238": 2.123}, "iao_charge": 1.6, "iao_charge_in_the_clean_stack": 1.61}, {"atom": "O165", "bonds_angstrom": {"Zr148": 2.057, "Zr168": 2.158, "Zr274": 2.331}, "bond_angles_degrees": [104.7, 109.3, 114.4], "iao_charge": -0.83, "iao_charge_in_the_clean_stack": -0.82}, {"atom": "Zr278", "bonds_angstrom": {"O157": 1.986, "O184": 2.056, "O290": 2.108, "O235": 2.147, "O226": 2.161, "O191": 2.257, "O186": 2.261}, "iao_charge": 1.62, "iao_charge_in_the_clean_stack": 1.66}], "new_bonds_angstrom": {"O165–Zr274": 2.33, "Zr266–O290": 2.01, "Zr278–O290": 2.11}, "broken_bonds_angstrom": {"Zr136–O165": 2.88, "O145–Zr278": 3.37}, "largest_move_of_a_host_atom_angstrom": {"within 5 Å": 1.17, "beyond": 0.6}, "hirshfeld_spins": {"O290": 0.51, "O145": 0.44}, "hyperfine_couplings_MHz": [{"atom": "O290", "isotope": "O-17", "isotropic": -73.9, "principal_values": [-251.1, 14.1, 15.3]}, {"atom": "O145", "isotope": "O-17", "isotropic": -59.2, "principal_values": [-218.2, 18.8, 21.9]}, {"atom": "Si198", "isotope": "Si-29", "isotropic": 23.6, "principal_values": [22.4, 23.7, 24.7]}, {"atom": "Zr266", "isotope": "Zr-91", "isotropic": 16.0, "principal_values": [15.0, 15.7, 17.4]}], "localised_orbitals": [{"eV": -2.79, "spin": "up", "filling": 1.0, "share_on_the_near_atoms": 0.89, "largest_shares": {"O290": 0.36, "O145": 0.34, "O226": 0.08}}, {"eV": 1.0, "spin": "down", "filling": 0.0, "share_on_the_near_atoms": 0.96, "largest_shares": {"O290": 0.42, "O145": 0.4}}], "included_correction_for_periodic_images_eV": -0.05, "near_atoms_angstrom": {"O290": [-0.06, 0.02, -0.24], "O145": [0.74, 0.19, 1.65], "Zr266": [-0.32, 1.85, 0.56], "Zr278": [-2.03, -0.7, -0.04], "Si198": [2.17, 0.07, 0.89], "O184": [-2.16, 1.35, -0.15], "O192": [2.16, 1.65, 0.31], "O280": [2.57, -1.01, -0.22], "O235": [-1.05, -2.58, -0.36], "O157": [-2.03, -0.63, 1.94], "O226": [-1.68, -0.88, -2.16], "O219": [-0.03, 2.48, -1.62], "O209": [0.94, -2.65, 1.42], "O155": [-1.12, 1.82, 2.39], "Si181": [0.3, -3.32, 0.08], "Si203": [-1.95, 0.58, 3.01], "O288": [0.69, 0.3, -3.65], "O186": [-4.2, -0.08, 0.17], "O191": [-3.49, -2.23, -0.84], "Zr136": [-1.23, -0.42, -4.02], "O165": [0.54, -2.66, -4.42], "Zr168": [1.99, -1.08, -4.67], "O167": [-2.15, -2.23, -4.2], "O124": [-2.62, 0.96, -4.45], "Zr148": [1.17, -4.21, -3.22], "O238": [-0.74, 0.13, -6.01], "Zr274": [0.12, -3.65, -6.48]}}, "change of HSE06's formation energy in a cell of twice the area, eV": -0.16}, {"charge": "−2", "formation_energy_eV": {"HSE06": -0.65, "HISS": -0.37, "r²SCAN": -1.42}, "in_HSE06": {"net_spin_moment_mu_B": 0, "atoms": [{"atom": "O290", "bonds_angstrom": {"Zr266": 1.912, "Zr278": 1.995}, "bond_angles_degrees": [102.9], "iao_charge": -0.69}, {"atom": "Zr126", "bonds_angstrom": {"O137": 1.927, "O227": 2.027, "O219": 2.116, "O188": 2.171, "O187": 2.226, "O267": 2.344}, "iao_charge": 1.57, "iao_charge_in_the_clean_stack": 1.58}, {"atom": "O133", "bonds_angstrom": {"Si224": 1.643, "Zr206": 2.151, "Zr202": 2.539}, "bond_angles_degrees": [92.6, 121.7, 145.6], "iao_charge": -0.9, "iao_charge_in_the_clean_stack": -0.9}, {"atom": "O137", "bonds_angstrom": {"Zr126": 1.927, "Zr148": 2.061}, "bond_angles_degrees": [105.7], "iao_charge": -0.76, "iao_charge_in_the_clean_stack": -0.81}, {"atom": "Zr204", "bonds_angstrom": {"O240": 1.907, "O219": 2.007, "O193": 2.027, "O288": 2.05, "O247": 2.471}, "iao_charge": 1.67, "iao_charge_in_the_clean_stack": 1.64}, {"atom": "O145", "bonds_angstrom": {"Si198": 1.604, "Si228": 1.698}, "bond_angles_degrees": [135.3], "iao_charge": -0.91, "iao_charge_in_the_clean_stack": -0.88}, {"atom": "Zr266", "bonds_angstrom": {"O290": 1.912, "O155": 1.996, "O184": 2.018, "O187": 2.229, "O219": 2.249, "O192": 2.452}, "iao_charge": 1.62, "iao_charge_in_the_clean_stack": 1.7}, {"atom": "Zr278", "bonds_angstrom": {"O157": 1.995, "O290": 1.995, "O184": 2.08, "O235": 2.18, "O226": 2.192, "O191": 2.304, "O186": 2.336}, "iao_charge": 1.62, "iao_charge_in_the_clean_stack": 1.66}], "new_bonds_angstrom": {"Zr126–O267": 2.34, "O145–Si228": 1.7, "O165–Zr274": 2.28, "Zr204–O247": 2.47, "Zr266–O290": 1.91, "Zr278–O290": 2.0}, "broken_bonds_angstrom": {"Zr126–O133": 2.84, "O137–Zr204": 2.98, "O145–Zr266": 3.72, "O145–Zr278": 3.98, "O173–Zr208": 2.87, "Zr250–O258": 2.91}, "largest_move_of_a_host_atom_angstrom": {"within 5 Å": 2.12, "beyond": 0.86}, "included_correction_for_periodic_images_eV": -0.08, "near_atoms_angstrom": {"O290": [-0.15, -0.01, -0.03], "Zr266": [-0.37, 1.85, 0.35], "Zr278": [-2.02, -0.69, -0.05], "O192": [2.0, 1.37, 0.72], "Si198": [2.23, -0.27, 1.2], "O184": [-2.24, 1.37, -0.24], "O145": [1.21, -0.92, 2.25], "O280": [2.56, -1.14, -0.11], "O155": [-0.73, 1.62, 2.3], "O226": [-1.67, -0.93, -2.2], "O157": [-2.1, -0.59, 1.94], "O235": [-1.18, -2.67, -0.39], "O219": [0.14, 2.47, -1.75], "Si181": [0.21, -3.42, -0.12], "O209": [0.91, -3.09, 1.22], "Si203": [-1.77, 0.58, 2.99], "O288": [0.66, 0.12, -3.64], "Zr204": [1.56, 1.85, -3.02], "Si228": [0.92, -2.49, 2.83], "O240": [2.91, 2.0, -1.68], "O187": [-1.36, 3.83, 0.05], "O186": [-4.26, -0.05, 0.19], "O191": [-3.57, -2.15, -0.93], "Zr202": [-2.27, -3.03, -2.27], "Zr126": [-0.62, 4.43, -1.96], "O267": [-0.26, -5.01, -0.16], "O247": [3.31, 0.36, -3.93], "O188": [-0.86, -4.45, -2.74], "Zr148": [1.12, -4.15, -3.3], "O227": [-1.74, 3.8, -3.53], "O137": [1.14, 4.78, -2.66], "Si224": [-1.75, 5.37, 0.39], "O133": [-2.78, -5.03, -0.79], "O193": [2.05, 2.83, -4.73], "Zr206": [-4.61, 5.43, -1.84]}}, "change of HSE06's formation energy in a cell of twice the area, eV": 0.09, "higher_forms_without_the_electronic_search": {"r²SCAN": [{"eV_higher": 0.24, "net_spin_moment_mu_B": 0, "new_bonds_angstrom": {"O192–Zr204": 2.33, "Si198–O290": 1.74, "Zr266–O290": 2.2, "Zr278–O290": 2.16}, "broken_bonds_angstrom": {"O145–Zr278": 4.31, "O192–Zr266": 3.35}}, {"eV_higher": 0.4, "net_spin_moment_mu_B": 0, "new_bonds_angstrom": {"O165–Zr274": 2.23, "Si198–O290": 1.68, "Zr204–O247": 2.46, "Zr204–O290": 1.96}, "broken_bonds_angstrom": {"Zr126–O207": 3.16, "Zr136–O165": 2.95, "O137–Zr204": 3.11, "O173–Zr208": 2.83}}, {"eV_higher": 0.47, "net_spin_moment_mu_B": 0, "new_bonds_angstrom": {"O145–Si166": 1.69, "O165–Zr274": 2.23, "O192–Zr204": 1.96, "Si198–O290": 1.71, "Zr204–O247": 2.46, "Zr266–O290": 2.08, "Zr278–O290": 2.36}, "broken_bonds_angstrom": {"Zr126–O207": 3.16, "Zr136–O165": 2.96, "O137–Zr204": 3.12, "O145–Zr278": 4.67, "Si166–O192": 2.65, "O192–Zr266": 3.57}}, {"eV_higher": 0.51, "net_spin_moment_mu_B": 0, "new_bonds_angstrom": {"O145–Si166": 1.81, "O165–Zr274": 2.27, "O192–Zr204": 2.15, "Si198–O290": 1.71, "Zr204–O247": 2.42, "Zr266–O290": 2.1, "Zr278–O290": 2.34}, "broken_bonds_angstrom": {"Zr126–O207": 3.17, "Zr136–O165": 2.88, "O137–Zr204": 2.97, "O145–Zr278": 4.64, "O192–Zr266": 3.53}}, {"eV_higher": 0.61, "net_spin_moment_mu_B": 0, "new_bonds_angstrom": {"O165–Zr274": 2.3, "O192–Zr204": 2.33, "Zr204–O247": 2.36, "Zr266–O290": 1.97, "Zr278–O290": 1.96}, "broken_bonds_angstrom": {"Zr126–O133": 2.84, "Zr126–O207": 3.13, "O137–Zr204": 3.02, "O145–Zr278": 4.3, "O192–Zr266": 3.32}}, {"eV_higher": 0.83, "net_spin_moment_mu_B": 0, "new_bonds_angstrom": {"O165–Zr274": 2.29, "Zr266–O290": 1.95, "Zr278–O290": 1.95}, "broken_bonds_angstrom": {"Zr136–O165": 2.89, "O145–Zr278": 3.74}}, {"eV_higher": 1.33, "net_spin_moment_mu_B": 0, "new_bonds_angstrom": {"O165–Zr274": 2.23, "Si181–O290": 1.89, "O192–Zr204": 2.33, "Si198–O290": 1.73, "Zr204–O247": 2.43, "Zr278–O290": 2.3}, "broken_bonds_angstrom": {"Zr126–O133": 2.88, "Zr126–O207": 3.21, "Zr136–O165": 2.89, "O137–Zr204": 3.19, "O145–Zr278": 3.52, "O173–Zr208": 2.84, "O192–Zr266": 3.87, "O219–Zr266": 3.45}}]}}], "to_add_to_HSE06's_formation_energies_eV": {"with O from amorphous SiO₂ that is in equilibrium with the element Si": 4.29}, "agreement_of_the_functionals": {"formation_energies_of_one_sign": "3 of 3"}, "run_times": ["r²SCAN relaxation in our DFT code, 10 runs (289 to 290 atoms): 106 to 572 s each on 16 vCPUs (AMD EPYC, AMD EPYC 9755, Intel Xeon, Intel Xeon 6975P-C).", "search of the defect's forms with the learned potential PET-MAD, 2 runs (290 atoms): 459 to 1,031 s each on 16 vCPUs (AMD EPYC).", "r²SCAN single point with a search for lower states in our DFT code, 3 runs (289 to 290 atoms): 267 to 408 s each on 16 vCPUs (AMD EPYC).", "r²SCAN rough single points on the proposed forms in our DFT code, 8 runs (290 atoms): 136 to 479 s each on 16 vCPUs (AMD EPYC, Intel Xeon).", "relaxations with a learned potential, and not DFT, 4 runs (290 atoms): 8 to 21 s each on one shared H100.", "r²SCAN relaxation in our DFT code, 18 runs (289 to 290 atoms): 13 to 34 s each on one H100.", "r²SCAN single point with a search for lower states in our DFT code, 2 runs (290 atoms): 18 to 20 s each on one H100.", "HSE06 relaxation in our DFT code (289 atoms): 528 s on 32 vCPUs (AMD EPYC).", "HSE06 single point with a search for lower states in our DFT code (289 atoms): 1,065 s on 32 vCPUs (AMD EPYC).", "HSE06 relaxation in our DFT code, 8 runs (290 to 579 atoms): 21 to 130 s each on one H100.", "HSE06 single point with a search for lower states in our DFT code, 4 runs (290 atoms): 55 to 195 s each on one H100.", "HISS single point with a search for lower states in our DFT code, 3 runs (290 atoms): 72 to 81 s each on one H100.", "HISS single point with a search for lower states in our DFT code (289 atoms): 1,199 s on 32 vCPUs (AMD EPYC).", "TASK single point with a search for lower states in our DFT code, 3 runs (290 atoms): 18 to 20 s each on one H100.", "TASK single point with a search for lower states in our DFT code (289 atoms): 371 s on 16 vCPUs (AMD EPYC)."]}